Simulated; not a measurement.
{"formula": "Sc8CoAg2", "space_group": "C2/m", "property": "magnetic moments under pressure", "method": {"name": "r²SCAN, from cells of slightly less and more volume with the shape and atoms relaxed, at 0 K", "program": "dft", "known_error": "In our tests of r²SCAN on three strongly magnetic metals, the net moment's fall with pressure was within 12% of the measured one in two of them, but three times too small in YFe₂, and in 29 crystals whose d ln m/d ln V was 1 or more, another meta-GGA found no magnetic order in half, and typically differed by a factor of two in the rest."}, "notes": ["The remaining notes are on the crystal's structure and ground state.", "r²SCAN puts the magnetic metals Cr, Fe and Co too low in energy beside many of their compounds, so one that has been made can seem unstable, most of all where that element is among its competing phases.", "r²SCAN can give a metal moments that are too large, or that the real one lacks, and can choose the wrong order."], "caution": "Some of these results are doubtful; see the notes after them.", "structure": {"cell": {"a": 15.973, "b": 4.872, "c": 6.363, "beta": 109.09}, "sites": [["Sc", "4i", 0.0934, 0, 0.4301], ["Sc", "4i", 0.1585, 0, 0.9606], ["Sc", "4i", 0.3037, 0, 0.7091], ["Sc", "4i", 0.4748, 0, 0.2078], ["Co", "2a", 0, 0, 0], ["Ag", "4i", 0.3174, 0, 0.2961]], "relaxed_in": "r²SCAN", "starting_structure": "a calculated one from the Alexandria database"}, "values": {"log_moment_slope_with_log_volume": null, "hydrostatic_bulk_modulus_GPa": 69.6}, "ground_state": {"method": "r²SCAN", "program": "dft", "energy_above_hull_meV_per_atom": 17, "magnetic_order": "ferromagnetic", "kind_of_order_is_decided_in_this_method": false}, "notes_on_the_results": {"notes": ["With 2% less and more volume (steps of 0.02 in ln V), and the shape and atoms relaxed, in the same magnetic order, the pressure changes by +1.44 and −1.34 GPa, which is a bulk modulus of 69.6 GPa. Each 1% of volume changes a by 0.37%, b by 0.31% and c by 0.34%, and the angles too.", "The integral of the spin density's size, which is 0.24 μB per atom, changes by −1.52% when squeezed and by +0.91% when stretched. Those make no single slope, as where the spin state changes. The squeezed side alone gives a d ln m/d ln V of 0.76 and the stretched side 0.45, and neither counts as a result.", "The remaining notes are on the crystal's structure and ground state.", "The magnetic order is undecided, since the lowest states are too close to rank with confidence."]}, "run_times": {"this_property": ["r²SCAN relaxation in a fixed cell, 7 runs (11 atoms, 400 k-points, spin-polarised): from 38 s (2 steps) to 3.5 min (4 steps) on 16 vCPUs, summing to 14 min."]}}